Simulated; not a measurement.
{"formula": "PtSnS", "space_group": "Pca2_1", "property": "Bader charges", "method": {"name": "r²SCAN, with Bader's analysis of the density", "program": "our DFT code", "known_error": "In our tests on over 100 crystals, our DFT code's and VASP's mean charges of an element differed by 0.01 e in the median, and by about 0.3 e at most, in perchlorates, where our DFT code's match a calculation with all the electrons."}, "notes": ["A Bader charge is not an oxidation state: in a salt it's usually smaller, and in an alloy it also counts how the atoms share the space.", "Our own script averages the atoms' charges, and gives any maximum of the density on a bond between two like atoms of a non-metal or metalloid to those atoms.", "The values leave out spin–orbit coupling."], "values": {"mean_charges_e": {"Pt": -0.46, "Sn": 1.07, "S": -0.61}, "mean_basin_volumes_Å3": {"Pt": 20.9, "Sn": 18.2, "S": 19.4}}, "structure": {"cell": {"a": 6.166, "b": 6.173, "c": 6.144}, "sites": [["Pt", "4a", 0.0072, 0.2359, 0], ["Sn", "4a", 0.1164, 0.6334, 0.1131], ["S", "4a", 0.1196, 0.1278, 0.3788]], "relaxed_in": "r²SCAN", "starting_structure": "a calculated one from the Open Quantum Materials Database"}, "ground_state": {"method": "r²SCAN", "program": "our DFT code", "energy_above_hull_meV_per_atom": 0, "magnetic_order": "none"}, "notes_on_the_results": {"notes": ["The remaining notes are on the crystal's structure and ground state.", "At its size, the gap in r²SCAN is typically 20 to 40% too narrow, by our tests, and can be under half the real one."]}, "run_times": {"this_property": ["Our DFT code, r²SCAN single point with Bader charges (12 atoms, 200 k-points): 20 s on 4 vCPUs (AMD EPYC)."]}}